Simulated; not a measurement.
{"formula": "SrMn2As2", "space_group": "P-3m1", "property": "sound speeds, the Debye temperature, and rough estimates of the thermal conductivity", "method": {"name": "Christoffel's equation for sound, starting from the crystal as relaxed in LAK", "program": "VASP 6.6.1", "run_in": "LAK", "by_quantity": ["Debye temperature, longitudinal speed of sound, transverse speed of sound: LAK, from the elastic constants"], "in_general": "The elastic constants, from strained cells in the ground state's own method, give the speeds and the Debye temperature. Cahill's model gives the conductivity of a glass, and Slack's formula a rough one for the crystal, with no scattering calculated and the anharmonicity guessed from Poisson's ratio. In our test on 51 measured crystals, with r²SCAN's elastic constants, Slack's was typically off by a factor of 2.6, either way. The ground state's own program gives the stresses. Our own scripts fit the elastic constants to them, and apply the published formulas."}, "values": {"longitudinal_sound_speed_of_a_polycrystal_in_km/s": 4.68, "shear_sound_speed_of_a_polycrystal_in_km/s": 2.82, "Debye_mean_of_the_sound_speeds_in_km/s": 3.11, "highest_sound_speed_in_any_direction_in_km/s": 4.9, "lowest_sound_speed_in_any_direction_in_km/s": 2.53, "acoustic_impedance_of_a_polycrystal_in_MRayl": 22.2, "Debye_temperature_from_the_elastic_constants_in_K": 319, "least_lattice_thermal_conductivity_at_300_K_by_Cahill's_model_in_W/(m_K)": 0.64, "lattice_thermal_conductivity_at_300_K_by_Slack's_formula_in_W/(m_K)": 13.6}, "structure": {"cell": {"a": 4.366, "c": 7.374}, "sites": [["Sr", "1a", 0, 0, 0], ["Mn", "2d", "1/3", "2/3", 0.3825], ["As", "2d", "1/3", "2/3", 0.7306]], "relaxed_in": "LAK", "starting_structure": "a calculated one from the Materials Project"}, "notes_on_the_results": {"notes": ["Sound, from the elastic constants by VASP's LAK: in a polycrystal 4.68 km/s lengthwise and 2.82 in shear, from a bulk modulus of 53.3 GPa, a shear modulus of 37.7 GPa and a density of 4.74 g/cm³. Its acoustic impedance is 22.2 MRayl.", "The three waves' speeds in km/s are 4.67, 3.09 and 2.53 along a; 4.73, 2.89 and 2.89 along c. Over all directions they range from 2.53 to 4.90.", "Debye temperature: 319 K, from a mean speed of 3.11 km/s, which is over the single crystal's directions and weights the slowest waves most.", "Cahill's model gives 0.64 W/(m K) at 300 K for the conductivity that its lattice would have as a glass, which is roughly the least that it could have.", "Slack's formula gives 14 W/(m K) at 300 K, for 5 atoms in the primitive cell and a Grüneisen parameter of 1.34, which is only guessed from Poisson's ratio, 0.21. No scattering of phonons was calculated."]}, "run_times": {"this_calculation": ["The learned potential PET-OMat, finite-difference Hessian to precondition DFT's relaxation, 5 runs (5 atoms): 11 to 13 s each on 4 vCPUs (Intel Xeon), summing to 60 s.", "VASP, LAK relaxation in a fixed cell for the elastic constants, 5 runs (5 atoms, 450 k-points, spin-polarised): from 4.8 min (2 steps) to 20 min (4 steps) on 16 vCPUs, summing to 71 min.", "Together these used 19 vCPU-hours."]}}